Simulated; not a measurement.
{"formula": "C8H12CdN6S4", "space_group": "P2_1/c", "property": "point defect", "of": {"defect": "H vacancy", "site_is_one_of": [["H", "4e", 0.1883, 0.5183, 0.9519], ["H", "4e", 0.2214, 0.6434, 0.0438], ["H", "4e", 0.2714, 0.0524, 0.6471], ["H", "4e", 0.3936, 0.6856, 0.8769], ["H", "4e", 0.409, 0.1809, 0.4941], ["H", "4e", 0.4823, 0.0414, 0.3346]]}, "method": {"name": "r²SCAN+rVV10 supercell at one k-point, searched from several starting structures in PBEsol, corrected for its size, and set against HSE06's band edges", "program": "VASP 6.6.1, with our DFT code for the band edges and the permittivity, and pydefect 0.10.1 for the correction"}, "notes": ["Only the nearest neighbours are listed, so longer bonds may be left out.", "The remaining notes are on the crystal's structure and ground state.", "The gap in r²SCAN+rVV10 is typically 20 to 30% too narrow, by our tests."], "caution": "Some of these results are doubtful; see the notes after them.", "structure": {"cell": {"a": 6.069, "b": 10.457, "c": 11.751, "beta": 99.11}, "sites": [["Cd", "2a", 0, 0, 0], ["C", "4e", 0.0638, 0.1445, 0.2654], ["C", "4e", 0.4045, 0.0157, 0.6042], ["C", "4e", 0.4547, 0.0988, 0.8866], ["C", "4e", 0.4761, 0.6241, 0.9454], ["N", "4e", 0.0534, 0.1013, 0.3567], ["N", "4e", 0.2773, 0.068, 0.9036], ["N", "4e", 0.3038, 0.5708, 0.0092], ["H", "4e", 0.1883, 0.5183, 0.9519], ["H", "4e", 0.2214, 0.6434, 0.0438], ["H", "4e", 0.2714, 0.0524, 0.6471], ["H", "4e", 0.3936, 0.6856, 0.8769], ["H", "4e", 0.409, 0.1809, 0.4941], ["H", "4e", 0.4823, 0.0414, 0.3346], ["S", "4e", 0.0827, 0.207, 0.14], ["S", "4e", 0.3038, 0.647, 0.643]], "relaxed_in": "r²SCAN+rVV10", "starting_structure": "a measured one from the Crystallography Open Database"}, "values": {"stable_charges": null, "transition_levels": null, "formation_energy_with_fermi_level_at_valence_band_top_eV": null, "formation_energy_with_fermi_level_in_mid_gap_eV": null}, "ground_state": {"method": "r²SCAN+rVV10", "program": "our DFT code", "energy_above_hull_meV_per_atom": 185, "magnetic_order": "none"}, "notes_on_the_results": {"notes": ["Charges from +3 to −1 were calculated, in a supercell of 124 atoms whose images lie 12.1 Å apart. There, at one mean-value k-point, away from Γ, VASP relaxed twelve defect structures with PBEsol, and then, with r²SCAN+rVV10, the best at each charge that the defect held. A relaxation stops, often at its first step in the second functional, once it is predicted to gain under 4 meV more in the first or 8 meV in the second, and that gain is counted. One that runs out of steps may have up to 50 meV left. The size correction (after Kumagai and Oba) uses a static permittivity of 5.3 to 6.1 by axis. Of the six sites that H has, only three were calculated.", "The band edges are HSE06's, by our DFT code, 4.9 eV apart. Aligned by the mean electrostatic potential, HSE06's valence-band top lies 0.38 eV below r²SCAN+rVV10's, and its conduction-band bottom 0.38 eV above r²SCAN+rVV10's, whose gap is 4.09 eV with the supercell's settings. Unless it is said below, a deep level stays put while those edges move, so its depth changes by that edge's shift.", "The defect's levels aren't settled, since at a charge of +3 a run didn't finish or didn't settle.", "The study goes on without counting those runs of the defect, so none of the numbers below is settled. That leaves no calculated state at a charge of +3, though one there may be stable. It may lie far lower, so any formation energy below may be far too high, and any charge beyond those that were calculated is a guess. As the Fermi level rises through the gap, the defect's charge goes from +1 to 0, then −1. (+1/0) lies 1.62 eV above the valence-band top and 3.23 eV below the conduction-band bottom. (0/−1) lies 3.35 eV above the valence-band top and 1.50 eV below the conduction-band bottom.", "At a charge of +1, one S atom nearby moves 1.3 Å towards the site, and then has 2 C at 1.69 to 1.87 Å. At a charge of 0, with one unpaired electron and 70% of the atoms' spin on one C, one H atom nearby moves 1.2 Å, to lie between two empty sites, and then has 1 C at 1.08 Å. At a charge of −1, its nearest C (at first 1.09 Å away) moves about 0.1 Å inwards.", "Formation energy, not settled: 1.68 eV with the Fermi level in mid-gap (0.06 eV at the valence-band top and 0.18 eV at the conduction-band bottom), with a chemical potential, counted from the element at 0 K, of −0.48 eV for H, in equilibrium with elemental C, solid C₃H₆N₆, solid (NH₄)₂S₅ from the Materials Project and solid (NH₄)₂S from OQMD. By these energies the crystal can't form from H₂ and N₂ at 1000 K and 1 bar (−0.71 eV for H and −1.03 eV for N), so, of the growths that its competing phases allow, the one that needs the least of those gases is taken, whether or not it is the best. These energies put the crystal 185 meV per atom above its competing phases of other formulas, so it is taken as level with them, which narrows the chemical potentials' range or fixes them.", "At a charge of +1 the defect can capture an electron from the conduction-band bottom, which frees 3.23 eV. Its luminescence isn't settled, since its levels aren't, so these numbers are only for information. The atoms then move, by 10.9 amu^½ Å in mass-weighted distance, and give 2.17 eV to phonons, so the emission peaks at 1.06 eV. Of that relaxation, 0.24 eV is the correction for the cell's size, mostly for the ions' polarisation beyond it. The motion and its forces are only those within the cell. By the forces that set off that motion, the phonons' mean energy is 51 meV, and so the Huang–Rhys factor is 43. That makes the band 0.78 eV wide at half its height in the cold, and 0.90 eV at 300 K. The two states' parabolas cross 0.13 eV up, which is the classical barrier to capture without light. Any error in HSE06's gap passes into these energies.", "At a charge of +3 at least one starting structure didn't settle, or rearranged the whole cell, and is left out. It didn't settle on every site, so a lower one may have been missed."], "on_the_method": {"known_error": "This sort of defect wasn't checked systematically, but donors' levels deeper than 0.1 eV were 0.4 eV from measured ones on average, and anion vacancies' 0.6 eV; formation energies were 0.5 eV off for Schottky and Frenkel pairs, nearly all in halides, and a like calculation of neutral oxygen vacancies was 0.8 eV off."}}, "run_times": {"this_property": ["Our DFT code, r²SCAN single point, 2 runs (62 atoms): 9 s (16 k-points) and 17 s (54 k-points) on 16 vCPUs (AMD EPYC).", "Our DFT code, r²SCAN single point with band energies, 4 runs (62 atoms): from 9 s (36 k-points, bands at 4 k-points) to 31 s (16 k-points, bands at 51 k-points) on 16 vCPUs (AMD EPYC), summing to 72 s.", "Our DFT code, HSE06 single point with band energies (62 atoms, 12 k-points, bands at 4 k-points): 2.1 min on 32 vCPUs (AMD EPYC).", "Our DFT code, r²SCAN DFPT Γ-point phonons, permittivity and Born charges with their ground state (62 atoms, 16 k-points, further k-points of its own for the field's response): 3.6 min on 16 vCPUs (Intel Xeon).", "pydefect, finite-size charge corrections, 9 runs: 2 to 3 s each on 4 vCPUs (AMD EPYC), summing to 22 s.", "Its runs, timed or not, include those on the perfect crystal, and any on an element, but not those behind its hull of competing phases."]}}